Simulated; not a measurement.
{"formula": "CaCoF4", "space_group": "I4_1/a", "property": "relaxed structure and formation energy", "method": {"name": "r²SCAN+U (U = 2.3 eV on Co)", "program": "dft", "known_error": "On oxides and halides with a U in our tests, it missed measured formation enthalpies by 0.03 eV per atom and volumes by 1% on average. Its competing phases and elements may have used any of our builds. Put on one zero, their energies agreed within 0.13 meV per atom in nine of ten, but about one magnetic run in fifty ended in another state."}, "notes": ["A learned potential took the relaxation's first steps, and DFT finished it. No distortion of lower symmetry was looked for, except any that an order of spins or orbitals brings, so the crystal may be unstable against one.", "The hull is built from a list of measured and predicted phases of these elements, in the same method. Most of those were relaxed by a learned potential and then loosely by DFT, which in a few left the potential's cell as it was.", "The energies of the metals with a U, and of O₂, F₂ and Cl₂, each have a shift that is fitted to measured formation enthalpies.", "In our tests on fluorides of Cr and Co, the method favoured the metal's higher valence by about 0.2 eV per metal atom, which bears on the energy above the hull.", "The formation energy is relative to fcc Ca, Co's fitted energy and F₂'s fitted energy.", "In our tests on five chlorides and bromides, the gap in r²SCAN with a U was up to 1.5 eV too narrow. We have tested no fluoride, whose gap may be several eV too narrow.", "r²SCAN+U can choose the wrong magnetic order, or give one to a crystal that really has none."], "caution": "Some of these results are doubtful; see the notes after them.", "structure": {"origin_choice": 2, "cell": {"a": 5.26, "c": 10.854}, "sites": [["Ca", "4a", 0, 0.25, 0.125], ["Co", "4b", 0, 0.25, 0.625], ["F", "16f", 0.1942, 0.001, 0.2787]], "relaxed_in": "r²SCAN+U (U = 2.3 eV on Co)", "before_relaxation": {"source": "a calculated one from the Alexandria database", "space_group": "I4_1/a", "origin_choice": 2, "cell": {"a": 5.34, "c": 11.112}, "sites": [["Ca", "4a", 0, 0.25, 0.125], ["Co", "4b", 0, 0.25, 0.625], ["F", "16f", 0.185, 0.0074, 0.2836]]}}, "values": {"formation_energy_eV_per_atom": -3.286, "energy_above_hull_meV_per_atom": 25, "band_gap_eV": 4.73, "gap_is_direct": false, "least_direct_gap_eV": 4.75, "density_g_per_cm3": 3.87, "volume_Å3_per_atom": 12.51, "magnetic_order": "antiferromagnetic", "kind_of_order_is_decided_in_this_method": true, "net_moment_μB_per_formula_unit": 0.0, "dimensions_of_bonding": 3, "is_polar": false, "nearest_neighbours_Å": {"Co–F": 1.97, "Ca–F": 2.32}, "neighbours": {"Ca": "8 F (4 at 2.32 and 4 at 2.35 Å)", "Co": "8 F (4 at 1.97 and 4 at 2.67 Å) [CoF₄ tetrahedron, angles 106 to 116°]", "F": "2 Co at 1.97 and 2.67 Å and 2 Ca at 2.32 and 2.35 Å"}, "shortest_distances_of_other_pairs_Å": {"Ca–Co": 3.72, "Ca–Ca": 3.78, "Co–Co": 3.78}, "lowest_mixture_of_other_formulas": [{"formula": "CaF2", "space_group": "Fm-3m", "share_of_atoms": 0.5, "formation_energy_eV_per_atom": -4.259, "structure_is_from": "the Materials Project"}, {"formula": "CoF2", "space_group": "P4_2/mnm", "share_of_atoms": 0.5, "formation_energy_eV_per_atom": -2.363, "structure_is_from": "the Materials Project"}], "energy_above_that_mixture_meV_per_atom": 25}, "notes_on_the_results": {"notes": ["In a separate calculation of its elastic constants at 0 K, a strain lowered the structure's energy, so it came out mechanically unstable. These values are for it undistorted.", "Through its 8 F, Ca shares edges with 4 Ca and 8 Co. Through its 8 F, Co shares edges with 8 Ca and 4 Co.", "Another structure of this formula, one from the Materials Project in space group C2/c, lies 21 meV per atom above the crystal.", "The relaxed crystal is itself among the listed phases, one from Alexandria.", "Occupations of the d shells' natural orbitals, out of 1 for each spin, with U = 2.3 eV on Co: Co, majority 1.00 × 5 and minority 1.00 × 2, 0.07, 0.06 × 2.", "The electrons with a U may settle in several states, and this is the lowest that a search found in this cell.", "The band gap is indirect, from the zone-boundary point k = (0.5, 0.5, 0) to the zone-boundary point k = (0.5, 0, 0.5). The least direct gap lies at a point near k = (0.05, 0.44, 0.07). Here k is in the reciprocal axes of the conventional cell."]}, "run_times": {"relaxation_and_ground_state": ["The learned potential PET-OMat, first guess at the structure, which DFT may not use (12 atoms): 10 s on 4 vCPUs (AMD EPYC).", "r²SCAN+U single point, 12 runs (12 atoms, spin-polarised): from 8 s (72 k-points, light settings) to 36 s (245 k-points) on 4 vCPUs (AMD EPYC), summing to 2.8 min.", "r²SCAN+U single point, 4 runs (24 atoms, spin-polarised, light settings): from 10 s (54 k-points) to 16 s (64 k-points) on 16 vCPUs (AMD EPYC), summing to 51 s.", "r²SCAN+U search for the lowest filling of the orbitals, 2 runs (12 atoms, 16 k-points, spin-polarised, light settings): 9 to 28 s each on 4 vCPUs (AMD EPYC).", "r²SCAN+U relaxation (12 atoms, 75 k-points, spin-polarised, 5 steps): 9 s on 16 vCPUs (AMD EPYC).", "r²SCAN+U single point (12 atoms, 75 k-points, light settings): 6 s on 4 vCPUs (AMD EPYC).", "r²SCAN+U single point with band energies, 2 runs (12 atoms, 245 k-points, spin-polarised): 17 s (bands at 46 k-points) and 18 s (bands at 82 k-points) on 16 vCPUs (AMD EPYC).", "Together these used 40 vCPU-minutes."]}}